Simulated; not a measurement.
{"fragment": "Rh(PF3)2", "formula": "RhP2F6", "face": "MnP-type RhSi(011)", "about": "Part of a network of reactions for the thermal atomic layer deposition of RhSi on itself. The slab was cut from the crystal at rev-vdW-DF2's lattice (a = 5.570, b = 3.107, c = 6.393 Å), and is 7.0 Å thick, with its lowest 50% of atoms held and Si outermost. In rev-vdW-DF2 it had the lowest surface energy of 38 endings of 9 low-index faces that aren't polar, each in its smallest cell, at chemical potentials midway between those of the film's equilibria with its two neighbouring solids. In rev-vdW-DF2's tests of this slab with Cl, CO and an adatom, a finer k-mesh than the energies' moved an energy of adsorption by up to 0.02 eV (1.2%), and more held layers by 0.05 eV (3.8%), where the percentages are of those energies' mean size. The film is taken to be this form of the crystal, though it may grow in another, or be amorphous.", "method": "Plane-wave PAW DFT. rev-vdW-DF2 made the structures and vibrations, from starts that learned potentials proposed, and r²SCAN+rVV10, optB88-vdW and RPBE are single points on those structures. optB88-vdW is close kin to rev-vdW-DF2, so their agreement shows little, and RPBE has no dispersion, so it binds large fragments too weakly. A star marks what is adsorbed. Each fragment is alone in its cell on a clean face, where a film that grows is crowded and rough. Energies are electronic, with no zero-point energy unless they say so. The slab is Rh48Si48, with its lowest 48 atoms held, in a cell of 1.58 nm² by 25 Å, with a dipole correction. Its k-mesh is 2×2 shifted for structures and 2×2 shifted for energies, which are extrapolated from a Gaussian smearing of 0.2 eV. Each energy had a search for lower electronic states. rev-vdW-DF2's also tested for a magnet, and the other methods have spin only where it found one. Free molecules and solids were relaxed in rev-vdW-DF2 too, in cells and meshes of their own, and each method has one cutoff for them and the slab. Atoms count as bonded within 1.22 times the sum of their covalent radii plus 0.1 Å, and hollows of different stacking aren't told apart. Wavenumbers are with the slab held still, so by the reduced mass the stretch of a bond to one of its atoms is too low, by up to about half where that atom is much the lighter.", "search": "The learned potential PET-MAD relaxed 112 starts, which were made by docking it at random sites. It then tried 96 changes to the lowest. Another learned potential relaxed 144 more starts. DFT relaxed 5 of the proposed structures.", "known_errors": ["Against 9 binding energies of H, O and small molecules on Ru, Rh and Ir, derived from measurements, the mean absolute error was 0.33 eV (29% of the mean size) in rev-vdW-DF2, 0.49 (43%) in r²SCAN+rVV10, 0.33 (29%) in optB88-vdW and 0.29 (25%) in RPBE. In rev-vdW-DF2, all of them were too strong. RPBE's error is mostly that of NH₃ and two alkanes, which it binds too weakly or not at all. In rev-vdW-DF2, 7 differences between them of over 0.2 eV (0.61 on average) were 25% off, and 100% had the right sign. So rev-vdW-DF2 missed our pass mark (0.2 eV and 25%, with differences under 50% off and 85% right in sign). Trends between faces are barely tested. No measured case had a halogen, a precursor or a large ligand, or was on Mo or a compound.", "In all 26 whole reactions that were checked against tabulated enthalpies (of metal halides, carbonyls and RuO₄), all four methods put the way from the gaseous precursor to the film too far uphill, by a mean 1.6 to 1.9 eV a molecule (47% to 57% of the mean size). Their spread doesn't show this error, and how it's shared among the steps is unknown.", "A random 75 early fragments were searched again, about three times as hard and from another seed. In rev-vdW-DF2 that found a state over 0.1 eV lower (3% of a mean formation energy) in 6 of them, by at most 0.8 eV. The larger ones among them had had about 50 to 65 starts on PET-MAD, where later ones have 112."], "first_starts_that_became_something_else_on_PET-MAD": {"Rh(PF2)(PF3)* + F*": 27, "Rh(PF2)(PF)* + 3 F*": 4, "Rh(PF2)F(PF3)*": 4, "Rh(PF3)* + PF3*": 2, "others": 7}, "formation_energy_eV": {"reaction": "Rh(solid) + 6 HF(g) + 2 PH3(g) → Rh(PF3)2* + 6 H2(g)", "rev-vdW-DF2": -5.73, "r²SCAN+rVV10": -6.4, "optB88-vdW": -6.03, "RPBE": -3.91, "range": "2.49 eV, 45% of their mean size (0.67 eV without RPBE)", "signs": "agree"}, "in_rev-vdW-DF2": {"bonded": "Rh to 4 Rh and 2 Si", "bonds_to_the_slab_Å": {"Rh1–Si(s)": [2.32, 2.55], "Rh1–Rh(s)": [2.78, 2.83, 2.98, 2.99]}, "own_bonds_Å": {"Rh1–P3": 2.2, "F2–P3": 1.58, "P3–F4": 1.58, "P3–F5": 1.58, "Rh1–P7": 2.19, "F6–P7": 1.58, "P7–F8": 1.58, "P7–F9": 1.58}, "bader_charge_e": -0.4, "bader_charges_e": {"Rh1": -0.42, "F2": -0.79, "P3": 2.4, "F4": -0.81, "F5": -0.8, "F6": -0.79, "P7": 2.41, "F8": -0.8, "F9": -0.81}, "work_function_eV": {"clean": 4.84, "with_it": 5.09}, "d_band_centre_of_the_bonded_atoms_when_clean_eV": -2.07, "largest_move_of_a_slab_atom_Å": 0.22, "wavenumbers_cm-1": "27 34 38 41 45 74 97 112 135 173 181 202 226 268 283 337 346 356 363 485 496 785 800 812 814 819 834", "poses_and_their_eV_above_it_on_the_structures_mesh": [["Rh to 4 Rh and 2 Si", 0.0], ["Rh to 2 Rh and 2 Si", 0.32]], "structure_Å": "Rh1 0.00 0.00 1.08; F2 1.34 1.04 3.79; P3 0.60 1.57 2.49; F4 1.59 2.78 2.23; F5 -0.53 2.39 3.23; F6 -1.06 -0.84 4.02; P7 -0.75 -1.42 2.58; F8 0.15 -2.63 3.03; F9 -2.11 -2.21 2.41; Si(s) -0.06 0.10 -1.46; Rh(s) -2.35 -0.22 -0.73; Rh(s) 2.02 1.20 -0.77; Rh(s) -0.65 2.29 -0.45; Rh(s) -0.31 -2.20 -0.58; Si(s) 1.84 -1.09 0.18"}, "run_times": ["a search for a fragment's poses with the learned potential PET-MAD (105 atoms): 799 s on 16 vCPUs (AMD EPYC).", "relaxations with a learned potential, and not DFT (105 atoms): 17 s on one shared H100.", "rev-vdW-DF2 relaxation of a slab, 6 runs (96 to 105 atoms): 34 to 668 s each on 16 vCPUs (AMD EPYC, Intel Xeon).", "rev-vdW-DF2 single point on a slab, with a search for lower electronic states, 3 runs (96 to 105 atoms): 30 to 361 s each on 16 vCPUs (AMD EPYC, Intel Xeon).", "r²SCAN+rVV10 single point on a slab, with a search for lower electronic states, 2 runs (96 to 105 atoms): 138 to 289 s each on 16 vCPUs (AMD EPYC, Intel Xeon).", "optB88-vdW single point on a slab, with a search for lower electronic states, 2 runs (96 to 105 atoms): 26 to 100 s each on 16 vCPUs (AMD EPYC, Intel Xeon).", "RPBE single point on a slab, with a search for lower electronic states, 2 runs (96 to 105 atoms): 19 to 28 s each on 16 vCPUs (AMD EPYC).", "rev-vdW-DF2 force constants of an adsorbate by finite differences in the DFT code, 2 runs (105 atoms): 526 to 549 s each on 16 vCPUs (AMD EPYC)."]}